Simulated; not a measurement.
{"formula": "Na2CO3", "space_group": "P6_3/mmc", "property": "spin–orbit splittings at the band edges", "method": {"name": "r²SCAN with spin–orbit coupling", "program": "dft", "known_error": "In our tests on 11 semiconductors with no atom heavier than tellurium, r²SCAN's split-off energies were typically 5% under the measured ones (in Carrier and Wei, arXiv:cond-mat/0403409), while its gaps are usually too narrow, and its spin splittings have had only one test against measurement (Sakano et al., arXiv:1205.3005)."}, "notes": ["The bands, and so the gap, were made self-consistent with spin–orbit coupling, with no atom moved.", "The crystal has an inversion, which with time reversal keeps every level twofold, so no band's spins are split.", "The remaining notes are on the crystal's structure and ground state.", "A real form can lie above another if it is made at high pressure or temperature. DFT can also misrank two forms, as r²SCAN puts rutile above anatase, and hcp Co above bcc.", "The gap in r²SCAN is typically 20 to 30% too narrow, by our tests."], "structure": {"cell": {"a": 5.216, "c": 6.132}, "sites": [["Na", "2a", 0, 0, 0], ["Na", "2c", "1/3", "2/3", 0.25], ["C", "2d", "1/3", "2/3", 0.75], ["O", "6h", 0.809, 0.618, 0.25]], "relaxed_in": "r²SCAN", "starting_structure": "a calculated one from the Materials Project"}, "values": {"r²SCAN_gap_without_the_coupling_eV": 3.98, "r²SCAN_gap_with_the_coupling_eV": 3.98, "valence_top_at": "Γ", "conduction_bottom_at": "Γ", "valence_spin_splitting_meV": 0, "valence_spin_splitting_coefficient_α_eV_Å": 0, "conduction_spin_splitting_meV": 0, "conduction_spin_splitting_coefficient_α_eV_Å": 0}, "ground_state": {"method": "r²SCAN", "program": "dft", "energy_above_hull_meV_per_atom": 27, "magnetic_order": "none"}, "notes_on_the_results": {"notes": ["Without the coupling, neither edge is a threefold level that lies clear of the other bands, so no split-off energy is given.", "The remaining notes are on the crystal's structure and ground state.", "The crystal lies 27 meV per atom above another structure of this formula, one built by analogy with a form of K₂CO₃, in space group P2_1/c."]}, "run_times": {"this_property": ["r²SCAN+SOC single point with band energies (12 atoms, 100 k-points, with a search for the band edges over many further k-points): 10 s on 16 vCPUs (AMD EPYC)."]}}